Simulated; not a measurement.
{"formula": "Sc8Cu2Au", "space_group": "C2/m", "property": "Mössbauer parameters", "of": {"nucleus": "197Au"}, "method": {"name": "r²SCAN", "program": "dft", "known_error": "Those of linear gold(I) were 11 to 38% too small, and those of square-planar gold(III) up to 1.9 mm/s off, most of all where the measured one is near zero. These runs use the DFT code's usual PAW data, as the ground state did."}, "notes": ["The hyperfine field rests on the calculated magnetic order, leaves out its orbital and dipolar parts, which can be as large, and isn't given as a value. It has hardly been tested at this nucleus, and may be several times off.", "Spin–orbit coupling is left out, which can move the gradients at and beside Au. In our tests it moved some heavy elements' by next to nothing, and Bi's in Bi₂Se₃ by over half.", "The gradients are those of the magnetic state, whose order, uneven filling of the orbitals or slight distortion can give a site a gradient or an asymmetry that the structure's symmetry forbids.", "The line was fitted to shifts from −1.47 to +2.45 mm/s, so one outside that range may be further off."], "caution": "The crystal's structure or ground state is in some doubt; see the notes after the results.", "values": {"sites": {"Au": {"isomer_shift_mm_per_s": null, "quadrupole_splitting_mm_per_s": 1.1, "Vzz_1e21_V_per_m2": 10.0, "asymmetry": 0.5, "Vzz_axis": "along b", "contact_hyperfine_field_T": null}}}, "structure": {"cell": {"a": 17.535, "b": 3.307, "c": 8.21, "beta": 102.87}, "sites": [["Sc", "4i", 0.1194, 0, 0.4788], ["Sc", "4i", 0.1951, 0, 0.8552], ["Sc", "4i", 0.3709, 0, 0.8521], ["Sc", "4i", 0.4657, 0, 0.2704], ["Cu", "4i", 0.2544, 0, 0.374], ["Au", "2a", 0, 0, 0]], "relaxed_in": "r²SCAN", "starting_structure": "a calculated one from the Alexandria database"}, "ground_state": {"method": "r²SCAN", "program": "dft", "energy_above_hull_meV_per_atom": 118, "magnetic_order": "antiferromagnetic", "kind_of_order_is_decided_in_this_method": false}, "notes_on_the_results": {"notes": ["The parameters are for atoms at rest. Velocities are for the γ ray of 77.3 keV. The splitting has the sign of eQVzz, for the ground level's tabulated quadrupole moment Q of +547 mb (Stone, IAEA, INDC(NDS)-0833, 2021).", "At Au the isomer shift comes out as +6.44 mm/s.", "At Au, a coarser mesh of k-points changes the quadrupole splitting by 0.06 mm/s.", "At Au the calculation gives a contact hyperfine field of zero.", "The isomer shift is against a source in Pt, from the density at the nucleus by a straight line that is fitted to the measured shifts of 12 sites. It misses those by nearly a fifth of their range, so the shift isn't given as a value.", "The remaining notes are on the crystal's structure and ground state.", "The magnetic order is undecided, since the lowest states are too close to rank with confidence. DFT often gives a metal weak moments that the real one lacks, so this one's may not be real."]}, "run_times": {"this_property": ["r²SCAN single point with electric field gradients (11 atoms, 900 k-points, spin-polarised): 8.1 min on 16 vCPUs (Intel Xeon).", "r²SCAN single point with electric field gradients on a coarser k-mesh as a check (11 atoms, 400 k-points, spin-polarised): 8.5 min on 16 vCPUs (Intel Xeon).", "Together these used 4.4 vCPU-hours."]}}